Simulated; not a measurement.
{"formula": "TiPtCu", "space_group": "I4mm", "property": "relaxed structure and formation energy", "method": {"name": "r²SCAN", "program": "our DFT code", "known_error": "On alloys and other crystals with few anions or none in our tests, it missed measured formation enthalpies by 0.05 eV per atom and volumes by 1.5% on average. Its competing phases and elements may have used one too. Put on one zero, their energies agreed within 0.13 meV per atom in nine of ten, but about one magnetic run in fifty ended in another state."}, "notes": ["A learned potential took the relaxation's first steps, and DFT finished it. No distortion of lower symmetry was looked for, except any that an order of spins or orbitals brings, so the crystal may be unstable against one.", "The values with spin–orbit coupling rest on a further run, with no atom moved. All the others leave it out. In our tests on six compounds, our DFT code and VASP differed by 0.01 eV per atom on average in the coupling's effect on the formation energy.", "The hull is built from a list of measured and predicted phases of these elements, in the same method. Most of those were relaxed by a learned potential and then loosely by DFT, which in a few left the potential's cell as it was.", "In our tests the cohesive energies of 22 transition metals missed by 0.4 eV per atom on average, and a compound carries its elements' errors in proportion.", "The states at the Fermi level are averaged over about 0.1 eV.", "The formation energy is relative to ω-Ti (lower in r²SCAN than its usual form), fcc Pt and fcc Cu.", "Our list of phases has no other structure of this formula, so none was compared."], "values": {"formation_energy_eV_per_atom": -0.682, "energy_above_hull_meV_per_atom": 0, "cohesive_energy_eV_per_atom": 5.44, "band_gap_eV": 0.0, "states_at_fermi_level_per_eV_per_atom": 0.48, "unenhanced_sommerfeld_coefficient_mJ_per_K2_per_mol_of_atoms": 1.14, "density_g_per_cm3": 11.8, "volume_Å3_per_atom": 14.37, "magnetic_order": "none", "formation_energy_with_spin_orbit_eV_per_atom": -0.671, "band_gap_with_spin_orbit_eV": 0.0, "states_at_fermi_level_with_spin_orbit_per_eV_per_atom": 0.49, "dimensions_of_bonding": 3, "is_polar": true, "nearest_neighbours_Å": {"Ti–Pt": 2.65, "Pt–Cu": 2.66}, "neighbours": {"Ti": "5 Pt (4 at 2.65 and 1 at 2.75 Å), 5 Cu (1 at 2.67 and 4 at 2.69 Å) and 4 Ti at 3.27 Å", "Pt": "5 Ti (4 at 2.65 and 1 at 2.75 Å) and 5 Cu (1 at 2.66 and 4 at 2.69 Å)", "Cu": "5 Pt (1 at 2.66 and 4 at 2.69 Å) and 5 Ti (1 at 2.67 and 4 at 2.69 Å)"}, "shortest_distances_of_other_pairs_Å": {"Pt–Pt": 3.27, "Cu–Cu": 3.27}, "lowest_mixture_of_other_formulas": [{"formula": "TiPt", "space_group": "P2_1/m", "share_of_atoms": 0.667, "formation_energy_eV_per_atom": -1.005, "structure_is_by_analogy": true}, {"formula": "Cu", "share_of_atoms": 0.333}], "energy_above_that_mixture_meV_per_atom": -12}, "structure": {"cell": {"a": 3.267, "c": 8.078}, "sites": [["Ti", "2a", 0, 0, 0], ["Pt", "2a", 0, 0, 0.3402], ["Cu", "2a", 0, 0, 0.6694]], "relaxed_in": "r²SCAN", "before_relaxation": {"source": "a calculated one, made by putting other elements into a structure from the Materials Project or the Crystallography Open Database and relaxing it with the learned potential PET-OMat", "space_group": "I4mm", "cell": {"a": 3.284, "c": 8.127}, "sites": [["Ti", "2a", 0, 0, 0], ["Pt", "2a", 0, 0, 0.3409], ["Cu", "2a", 0, 0, 0.6689]]}}, "notes_on_the_results": {"notes": ["The relaxed crystal is itself among the listed phases, one built by analogy with a form of TiNiCu.", "No lower state came from starting with parallel or opposed spins."]}, "run_times": {"relaxation_and_ground_state": ["Our DFT code, r²SCAN single point, 9 runs: from 7 s (3 atoms, 1,024 k-points, light settings) to 20 s (6 atoms, 512 k-points, spin-polarised, light settings) on 4 vCPUs (AMD EPYC), summing to 1.8 min.", "Our DFT code, r²SCAN relaxation (3 atoms, 864 k-points, 5 steps): 9 s on 4 vCPUs (AMD EPYC).", "Our DFT code, r²SCAN relaxation (3 atoms, 4,800 k-points, 4 steps): 11 s on 16 vCPUs (AMD EPYC).", "Our DFT code, r²SCAN single point with band energies (3 atoms, 972 k-points, bands at 387 k-points): 8 s on 4 vCPUs (AMD EPYC).", "Our DFT code, r²SCAN single point with density of states (3 atoms, 3,087 k-points): 8 s on 4 vCPUs (AMD EPYC).", "Our DFT code, r²SCAN+SOC single point with density of states (3 atoms, 3,087 k-points): 19 s on 16 vCPUs (Intel Xeon).", "Together these used 17 vCPU-minutes."]}}